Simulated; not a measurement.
{"formula": "YTaO4", "space_group": "I4_1/a", "property": "point defect", "of": {"defect": "interstitial H"}, "method": {"name": "DD-RSH-CAM supercell at one k-point, with the atoms held where r²SCAN left them after a search in PBEsol, and corrected for its size", "program": "VASP 6.6.1, with our DFT code for the band gap and the permittivities, and pydefect 0.10.1 for the correction", "known_error": "Hydrogen's levels were 0.13 eV from measured ones on average in eight semiconductors, though in wide gaps it came out deep where a shallow state is also seen."}, "notes": ["Charges from +1 to −1 were calculated, in a supercell of 60 atoms whose images lie 9.9 Å apart. There, at one mean-value k-point, away from Γ, VASP relaxed ten defect structures with PBEsol, and then, with r²SCAN, the best at each charge that the defect held. A relaxation stops, often at its first step in the second functional, once it is predicted to gain under 4 meV more in the first or 8 meV in the second, and that gain is counted. One that runs out of steps may have up to 50 meV left. The size correction (after Kumagai and Oba) uses a static permittivity of 15 to 21 by axis.", "Only its likeliest places were calculated, so a lower one may have been missed. Only the nearest neighbours are listed, so longer bonds may be left out.", "The remaining notes are on the crystal's structure and ground state.", "In a wide-gap oxide of Ti, V, Nb, Ta, Mo or W, the gap in r²SCAN is typically 0 to 15% below the measured edge of absorption, by our tests."], "caution": "The crystal's structure or ground state is in some doubt; see the notes after the results.", "structure": {"origin_choice": 2, "cell": {"a": 5.198, "c": 10.96}, "sites": [["Y", "4a", 0, 0.25, 0.125], ["Ta", "4b", 0, 0.25, 0.625], ["O", "16f", 0.1793, 0.0015, 0.7156]], "relaxed_in": "r²SCAN", "starting_structure": "a guess, made by putting other elements into another crystal's structure, and relaxing or resizing it with learned potentials"}, "values": {"host_band_gap_eV": 7.36, "stable_charges": [1, -1], "transition_levels": [{"charges": "+1/-1", "above_valence_band_eV": 5.0, "below_conduction_band_eV": 2.36}]}, "ground_state": {"method": "r²SCAN", "program": "our DFT code", "energy_above_hull_meV_per_atom": 15, "magnetic_order": "none"}, "notes_on_the_results": {"notes": ["VASP then ran DD-RSH-CAM on three of the defect's structures and on the perfect cell, with the atoms held. Those are the states that were stable in r²SCAN or might become so, and the hybrid hasn't tested any other charge. The valence-band top is the perfect cell's highest level, moved by r²SCAN's step from its k-point to the true top, and the gap of 7.4 eV is DD-RSH-CAM's by our DFT code. These values leave out spin–orbit coupling, which narrows the ground state's gap by 0.02 eV. DD-RSH-CAM's share of exact exchange falls from 100% at short range to 24% at long range, which is the inverse of the crystal's electronic permittivity, and is half way between at 0.3 Å. Where a band edge is made of d levels whose shell isn't full, DD-RSH-CAM's gap can be far too wide: by 1 to 3 eV in the monoxides from MnO to NiO (Liu et al., 2020, J. Phys.: Condens. Matter 32, 015502). In our tests it is 0.7 eV too wide in TiO₂, whose shell is empty, and in LiCoO₂, whose cobalt has no moment, it is 6.5 eV where HSE06 gives 4.2.", "As the Fermi level rises through the gap, the defect's charge goes from +1 to −1. (+1/−1) lies 5.00 eV above the valence-band top and 2.36 eV below the conduction-band bottom. It takes more than one electron at once (negative U), and there the charge 0 lies 0.72 eV higher.", "Counting from the valence-band top, the study from r²SCAN's energies, in HSE06's gap of 6.1 eV, has (+1/−1) at 4.03 eV. That puts (+1/−1) 2.03 eV below HSE06's conduction-band bottom.", "At a charge of +1, it has 1 O at 1.00 Å. At a charge of −1, it has 1 Ta at 1.86 Å, 2 O at 2.16 to 2.20 Å and 1 Y at 2.32 Å.", "The remaining notes are on the crystal's structure and ground state.", "The crystal lies 15 meV per atom above another structure of this formula, a measured one (COD 1535553) in space group P2/c."]}, "run_times": {"this_property": ["Our DFT code, r²SCAN DFPT permittivity and Born charges with their ground state (12 atoms, 75 k-points, further k-points of its own for the field's response): 12 s on 16 vCPUs (AMD EPYC).", "Our DFT code, RPA@r²SCAN dielectric matrix at one q-point with its ground state (12 atoms, 9 k-points, 1,329 empty bands, 150 eV screening cutoff): 26 s on 16 vCPUs (Intel Xeon).", "Our DFT code, DD-RSH-CAM single point (12 atoms, 32 k-points): 16 s on 16 vCPUs (Intel Xeon).", "Our DFT code, DD-RSH-CAM's screened stand-in single point with band energies (12 atoms, 32 k-points, bands at 4 k-points): 35 s on 16 vCPUs (Intel Xeon).", "Our DFT code, r²SCAN single point (12 atoms, 75 k-points): 7 s on 4 vCPUs (Intel Xeon).", "Our DFT code, HSE06 single point with band energies (12 atoms, 32 k-points, bands at 4 k-points): 28 s on 16 vCPUs (Intel Xeon).", "Our DFT code, r²SCAN single point with band energies (12 atoms, 128 k-points, bands at 4 k-points): 9 s on 4 vCPUs (Intel Xeon).", "Our DFT code, r²SCAN DFPT Γ-point phonons, permittivity and Born charges with their ground state (12 atoms, 75 k-points, further k-points of its own for the field's response): 15 s on 16 vCPUs (AMD EPYC).", "pydefect, finite-size charge corrections, 12 runs: 2 to 5 s each on 4 vCPUs (Intel Xeon), summing to 33 s.", "Its runs, timed or not, include those on the perfect crystal, and the semilocal search for the defect's structures."]}}